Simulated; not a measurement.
{"formula": "Cs3La2NpTe6", "space_group": "C2/m", "property": "relaxed structure and formation energy", "method": {"name": "r²SCAN+rVV10", "program": "dft", "known_error": "On compounds of Pa to Cm in our tests, with or without rVV10, it missed over 50 measured formation enthalpies by 0.07 to 0.08 eV per atom and 147 volumes by 2.2% on average. Its competing phases and elements may have used any of our builds."}, "notes": ["A learned potential took the relaxation's first steps, and DFT finished it. No distortion of lower symmetry was looked for, except any that an order of spins or orbitals brings, so the crystal may be unstable against one.", "In our tests the cohesive energies of Th to Cm missed by up to 1 eV per atom.", "A label such as Cs1 counts that element's sites, in the structure's order.", "The formation energy is relative to bcc Cs, double hcp La, α-Np and trigonal Te.", "Our list of phases has no other structure of this formula, so none was compared.", "A partly filled 5f shell has several states in r²SCAN, and a calculation can end in one that is up to 0.1 eV per atom above the lowest, with another gap and another ranking of the magnetic orders.", "The moments on neptunium are the spins alone, without the orbital moment, which opposes the spin and is usually as large or larger. The real moments on neptunium, and their order, may be quite different, or they may vanish.", "Neptunium has no stable isotope, so this crystal is radioactive.", "With moments on an open 5f shell, the gap in r²SCAN+rVV10 was typically one to two thirds of HSE06's in our tests, both without spin–orbit coupling, which may narrow them.", "r²SCAN+rVV10 can choose the wrong magnetic order, or give one to a crystal that really has none."], "caution": "Some of these results are doubtful; see the notes after them.", "structure": {"cell": {"a": 8.139, "b": 14.071, "c": 9.26, "beta": 106.94}, "sites": [["Cs", "2a", 0, 0, 0], ["Cs", "4g", 0, 0.3316, 0], ["La", "4h", 0, 0.1663, 0.5], ["Np", "2d", 0, 0.5, 0.5], ["Te", "4i", 0.2375, 0, 0.6981], ["Te", "8j", 0.2303, 0.336, 0.6974]], "relaxed_in": "r²SCAN+rVV10", "before_relaxation": {"source": "a calculated one from the Alexandria database", "space_group": "C2/m", "cell": {"a": 8.216, "b": 14.199, "c": 9.32, "beta": 106.98}, "sites": [["Cs", "2a", 0, 0, 0], ["Cs", "4g", 0, 0.3316, 0], ["La", "4h", 0, 0.1661, 0.5], ["Np", "2d", 0, 0.5, 0.5], ["Te", "4i", 0.2378, 0, 0.6947], ["Te", "8j", 0.2285, 0.3368, 0.6938]]}}, "values": {"formation_energy_eV_per_atom": -1.654, "energy_above_hull_meV_per_atom": 1, "cohesive_energy_eV_per_atom": 4.21, "band_gap_eV": 1.19, "gap_is_direct": false, "least_direct_gap_eV": 1.36, "density_g_per_cm3": 5.5, "volume_Å3_per_atom": 42.27, "magnetic_order": "ferromagnetic", "kind_of_order_is_decided_in_this_method": false, "net_moment_μB_per_formula_unit": 4.0, "dimensions_of_bonding": 3, "is_polar": false, "nearest_neighbours_Å": {"Np–Te": 3.19, "La–Te": 3.24, "Cs–Te": 3.8}, "neighbours": {"Cs1": "6 Te (4 at 3.80 and 2 at 3.83 Å) [CsTe₆ octahedron, angles 75 to 105°]", "Cs2": "6 Te (2 at 3.80, 2 at 3.81 and 2 at 3.83 Å) [CsTe₆ octahedron, angles 75 to 104°]", "La": "6 Te (4 at 3.24 and 2 at 3.25 Å) [LaTe₆ octahedron, angles 85 to 94°]", "Np": "6 Te (4 at 3.19 and 2 at 3.20 Å) [NpTe₆ octahedron]", "Te1": "1 Np at 3.20 Å, 2 La at 3.24 Å and 3 Cs (2 at 3.81 and 1 at 3.83 Å)", "Te2": "1 Np at 3.19 Å, 2 La at 3.24 and 3.25 Å and 3 Cs (2 at 3.80 and 1 at 3.83 Å)"}, "lowest_mixture_of_other_formulas": [{"formula": "CsLaTe2", "space_group": "R-3m", "share_of_atoms": 0.667, "formation_energy_eV_per_atom": -1.759, "structure_is_by_analogy": true}, {"formula": "CsNpTe2", "space_group": "P6_3/mmc", "share_of_atoms": 0.333, "formation_energy_eV_per_atom": -1.447, "structure_is_from": "Alexandria"}], "energy_above_that_mixture_meV_per_atom": 1}, "notes_on_the_results": {"notes": ["The hull is built from a list of measured and predicted phases of these elements, in the same method. Most of those were relaxed by a learned potential and then loosely by DFT, which in a few left the potential's cell as it was. Where a further search of such a phase's structure and magnetic order ended lower and lowers the hull, that result counts.", "Another state ties with parallel spins, which are shown by convention.", "Through its 6 Te, La shares edges with 3 La and 3 Np. Through its 6 Te, Np shares edges with 6 La. That count leaves out Cs.", "The magnetic order is undecided, since the lowest states are too close to rank with confidence. The spins lie 8.1 Å or more apart and hardly couple, so they would be paramagnetic at all but the lowest temperatures.", "The gap depends on the order: in r²SCAN+rVV10 and on the same k-points, another state, with opposed spins and no net moment, has a gap that is 0.13 eV wider.", "The band gap is indirect, from Γ to the zone-boundary point k = (0.5, 0.5, −0.5). Both edges of the gap belong to the majority spin. The least direct gap within one spin lies at the zone-boundary point k = (0.5, 0.5, −0.5). Spin–orbit coupling, which is left out, splits the 5f bands of neptunium, and may change the band gap markedly. Here k is in the reciprocal axes of the conventional cell.", "Its bands and formation energy have no values with spin–orbit coupling, since the further runs for that didn't find the crystal's gap again, even without the coupling. In r²SCAN+rVV10 their gaps are 0.68 eV with it and 0.88 eV without it, on their own k-mesh."]}, "run_times": {"relaxation_and_ground_state": ["The learned potential PET-OMat, first guess at the structure, which DFT may not use (12 atoms): 11 s on 4 vCPUs (AMD EPYC).", "r²SCAN+rVV10 single point, 6 runs (12 atoms, spin-polarised): from 36 s (3×3×3 k-mesh, light settings) to 5.1 min (3×3×3 k-mesh) on 4 vCPUs, summing to 8.4 min.", "r²SCAN+rVV10 single point, 5 runs (24 atoms, 12 k-points, spin-polarised, light settings): 51 s to 1.8 min each on 16 vCPUs (Intel Xeon), summing to 5.8 min.", "r²SCAN+rVV10 relaxation, 4 runs (spin-polarised): from 1.9 min (12 atoms, 3×3×3 k-mesh, 6 steps) to 8.5 min (24 atoms, 48 k-points, 2 steps) on 16 vCPUs, summing to 16 min.", "r²SCAN+rVV10 single point with band energies, 4 runs (12 atoms, spin-polarised): from 64 s (16 k-points, bands at 10 k-points) to 3.0 min (96 k-points, bands at 34 k-points) on 16 vCPUs (Intel Xeon), summing to 8.4 min.", "r²SCAN+rVV10+SOC single point with band energies, 2 runs (12 atoms, 16 k-points): 2.8 min (bands at 10 k-points) and 33 min (with a search for the band edges over many further k-points) on 16 vCPUs.", "Together these used 18 vCPU-hours."]}}